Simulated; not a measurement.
{"formula": "MgTa2O6", "space_group": "P4_2/mnm", "property": "the electronic and static permittivities, Born charges and optical vibrations at Γ", "method": {"name": "the dielectric response, starting from the crystal as relaxed in PBEsol", "program": "our DFT code", "run_in": "PBEsol", "as_run": ["Our DFT code calculated the response to a field and the vibrations at Γ by perturbation theory in PBEsol, for the relaxed crystal. The k-mesh may be coarse for the vibrations. It wasn't refined further, since a small error in their forces would change the static permittivity by under 4%."], "by_quantity": ["birefringence: PBEsol, of the electrons alone, at long wavelengths; in size", "refractive index: PBEsol, of the electrons alone, at long wavelengths"], "in_general": "Perturbation theory gives the electronic permittivity and, except in most magnets, the Born charges. Where it can't take the ground state's functional, another stands in. Harmonic vibrations give the ions' part. Against measurements, r²SCAN's electronic permittivity was typically 5% off (HSE06's 2%), at worst 31% high or 66% low, and the top frequency 3%. Across 120 crystals, r²SCAN's static permittivity was typically 4% off below 20, and 21% above. Our DFT code gives the electrons' response and force constants. A repeat uses VASP. Our own scripts take slopes where runs give only forces or Berry phases, impose symmetry and sum rules, find the modes, and apply Gonze and Lee's formulas."}, "caution": "Some of these results are doubtful; see the notes after them.", "values": {"electronic_permittivity": 5.14, "static_permittivity": 32.0, "refractive_index": 2.267, "birefringence": 0.1, "lowest_optical_vibration_at_Γ_in_cm⁻¹": 31, "highest_vibration_at_Γ_without_the_longitudinal_shift_in_cm⁻¹": 875, "highest_vibration_at_Γ_with_the_longitudinal_shift_in_cm⁻¹": 875}, "structure": {"cell": {"a": 4.727, "c": 9.176}, "sites": [["Mg", "2a", 0, 0, 0], ["Ta", "4e", 0, 0, 0.3322], ["O", "4f", 0.3105, 0.3105, 0], ["O", "8j", 0.2974, 0.2974, 0.3241]], "relaxed_in": "PBEsol", "starting_structure": "a measured one from the Crystallography Open Database"}, "notes_on_the_results": {"notes": ["Our DFT code calculated the response to a field and the vibrations at Γ by perturbation theory in PBEsol, for the relaxed crystal. The k-mesh may be coarse for the vibrations. It wasn't refined further, since a small error in their forces would change the static permittivity by under 4%.", "Electronic permittivity ε∞, with the ions held: 4.98 in the plane of a and b and 5.44 along c, with a mean of 5.14. Well below the gap and above the vibrations, the mean gives a refractive index of 2.267, and the birefringence is 0.100, with the higher index for a field along c.", "Born charges in e, as means over directions: Mg +2.38 (principal values +2.07, +2.51 and +2.56), Ta +7.18 (principal values +6.09, +7.65 and +7.79), O1 −2.60 (principal values −4.15, −2.40 and −1.26), O2 −2.88 (principal values −5.43, −1.89 and −1.33).", "Static permittivity, with the ions free and the cell held: 31.5 in the plane of a and b and 32.9 along c, with a mean of 32.0. Of the 26.8 that the ions add to the mean, 13.3 comes from the vibration at 211 cm⁻¹ (kinetic energy 76% O and 22% Ta), 8.55 from that at 278 cm⁻¹ (79% O and 21% Ta) and 2.35 from that at 513 cm⁻¹ (93% O). The polar vibrations' mean frequency, weighted by what each adds and taken over inverse squares, is 246 cm⁻¹.", "Optical vibrations at Γ, without the longitudinal shift, run from 31 to 875 cm⁻¹, and number 51. The lowest one's kinetic energy is 99% Ta, and the highest one's 99% O. With the field that a long polar wave brings, the polar vibrations reach 869 cm⁻¹ at most, so the highest frequency is still the 875 of one that isn't polar."]}, "run_times": {"this_calculation": ["Our DFT code, PBEsol DFPT Γ-point phonons, permittivity and Born charges with their ground state (18 atoms, 64 k-points, 64-point k-mesh for the density and further k-points of its own for the field's response): 28 s on 16 vCPUs (Intel Xeon)."]}}